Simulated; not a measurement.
{"material": "Re(0001) on V-ended SrVO₃(001) (cubic perovskite structure)", "family": "metal films on metallic oxides", "design": {"metal": "Re(0001)", "substrate": "SrVO3(001):V"}, "interface": "Re(0001) on V-ended SrVO₃(001) (cubic perovskite structure)", "metal_structure": "hcp", "model": "A clean film on a clean face, at 0 K. It is strained to a common cell with at least six of its atoms to a layer, and never to a smaller one or a multiple of that, even where the two lattices match, so it usually meets the face at many different sites. The work of adhesion is the work to part them, or twice the metal's surface energy if that is less. The contact angle follows from it by the Young–Dupré equation.", "method": "r²SCAN+rVV10 with PAW at 450 eV, in the DFT code. The learned potential PET-MAD searched for the face's reconstruction and the film's placing, and DFT relaxed the lowest that it found, with the ceramic's lower half held and the film's outer layers rigid. There is no dipole correction. Each material's crystal and surface energy, and an insulator's band edges, were calculated once beforehand, and aren't among this design's timed runs.", "check_against_measurements": {"summary": "No measurement of wetting was found for these crystals, so the values are unchecked. On insulating oxides and halides, the same method's changes were 0.73 J/m² off, against 0.84 for predicting none.", "properties": {}}, "warnings": ["This face's ending names its highest atoms, or an ionic crystal's highest cation, which needn't make up its whole outer plane."], "caution": "Some of these results are doubtful; see the notes after them.", "work_of_adhesion_J_per_m2": 2.1, "work_to_part_J_per_m2": 2.1, "work_to_part_before_sides_relax_J_per_m2": 3.39, "work_to_part_by_PET_MAD_J_per_m2": 1.58, "given_back_as_sides_relax_J_per_m2": {"film": 0.65, "ceramic": 0.64}, "contact_angle_degrees": 110, "metal_surface_energy_J_per_m2": 3.21, "ceramic_surface_energy_mean_of_both_faces_J_per_m2": 1.51, "first_layer_above_highest_ceramic_atom_angstrom": 2.1, "first_layer_to_nearest_ceramic_atom": {"Re–Sr": {"least_angstrom": 4.11, "mean_angstrom": 4.49, "film_atoms": 12, "film_atoms_near_the_least": 5, "near_means_within_angstrom": 0.35}, "Re–O": {"least_angstrom": 2.02, "mean_angstrom": 2.34, "film_atoms": 12, "film_atoms_near_the_least": 10, "near_means_within_angstrom": 0.35}, "Re–V": {"least_angstrom": 2.43, "mean_angstrom": 2.73, "film_atoms": 12, "film_atoms_near_the_least": 9, "near_means_within_angstrom": 0.35}}, "in_the_top_angstrom_of_a_cell_of_the_bare_face": "2 O and 1 V", "area_angstrom2": 72.9, "film_principal_strains": [-0.0192, -0.0562], "angle_as_laid_between_film_shortest_in_plane_bond_and_face_shortest_repeat_degrees": 14.0, "k_mesh": [5, 2, 1], "crystals": ["SrVO₃ is indexed in Pm-3m, with a = 3.818 Å, as DFT relaxed it. It started from the Crystallography Open Database's entry 1512117, which PET-MAD relaxed first."], "structure_relaxed_by_PET_MAD": {"cell_angstrom": [[3.818, 3.818, 0.0], [-11.453, 7.636, 0.0], [0.0, 0.0, 29.609]], "elements": ["Sr", "Sr", "Sr", "Sr", "Sr", "O", "O", "O", "O", "O", "V", "V", "V", "V", "V", "O", "O", "O", "O", "O", "O", "O", "O", "O", "O", "Sr", "Sr", "Sr", "Sr", "Sr", "O", "O", "O", "O", "O", "V", "V", "V", "V", "V", "O", "O", "O", "O", "O", "O", "O", "O", "O", "O", "Sr", "Sr", "Sr", "Sr", "Sr", "O", "O", "O", "O", "O", "V", "V", "V", "V", "V", "O", "O", "O", "O", "O", "O", "O", "O", "O", "O", "Re", "Re", "Re", "Re", "Re", "Re", "Re", "Re", "Re", "Re", "Re", "Re", "Re", "Re", "Re", "Re", "Re", "Re", "Re", "Re", "Re", "Re", "Re", "Re", "Re", "Re", "Re", "Re", "Re", "Re", "Re", "Re", "Re", "Re", "Re", "Re", "Re", "Re", "Re", "Re", "Re", "Re", "Re", "Re", "Re", "Re", "Re", "Re"], "positions_angstrom": [[-7.636, 7.636, 5.658], [-3.818, 3.818, 5.658], [-3.818, 7.636, 5.658], [0.0, 0.0, 5.658], [0.0, 3.818, 5.658], [-5.726, 9.545, 5.5], [-1.909, 5.727, 5.5], [-5.726, 5.727, 5.5], [1.909, 1.909, 5.5], [-1.909, 1.909, 5.5], [-5.726, 9.545, 7.398], [-1.908, 5.727, 7.398], [-5.726, 5.727, 7.398], [-9.544, 9.545, 7.398], [-1.908, 1.909, 7.398], [-7.636, 9.545, 7.411], [-3.818, 5.727, 7.411], [-7.636, 5.727, 7.411], [0.0, 1.909, 7.411], [0.0, 5.727, 7.411], [-5.726, 7.636, 7.411], [-1.908, 3.818, 7.411], [-5.726, 3.818, 7.411], [-9.544, 7.636, 7.411], [1.909, 3.818, 7.411], [-7.636, 7.636, 9.326], [-3.818, 3.818, 9.326], [-3.818, 7.636, 9.326], [0.0, 0.0, 9.326], [0.0, 3.818, 9.326], [-5.727, 9.545, 9.326], [-1.909, 5.727, 9.326], [-5.727, 5.727, 9.326], [1.909, 1.909, 9.326], [-1.909, 1.909, 9.326], [-5.726, 9.528, 11.224], [-1.901, 5.734, 11.287], [-5.713, 5.722, 11.25], [1.894, 1.916, 11.229], [-1.917, 1.923, 11.248], [-7.64, 9.523, 11.223], [-3.808, 5.727, 11.293], [-7.636, 5.731, 11.23], [-0.005, 1.926, 11.238], [0.005, 5.733, 11.26], [-5.712, 7.63, 11.233], [-1.911, 3.827, 11.295], [-5.718, 3.823, 11.26], [-9.566, 7.631, 11.225], [1.916, 3.818, 11.23], [-7.668, 7.628, 13.062], [-3.824, 3.818, 13.264], [-3.79, 7.673, 13.158], [-11.444, 7.615, 13.065], [0.031, 3.84, 13.165], [-5.74, 9.525, 13.168], [-1.839, 5.794, 13.269], [-5.774, 5.729, 13.199], [1.897, 1.901, 13.169], [-1.917, 1.855, 13.205], [-5.795, 9.578, 15.118], [-1.935, 5.718, 15.277], [-5.748, 5.866, 15.143], [-9.462, 9.48, 15.131], [-1.782, 1.887, 15.135], [-7.654, 9.876, 15.115], [-3.861, 6.069, 15.15], [-7.813, 5.394, 15.238], [-0.02, 1.352, 15.144], [0.147, 5.863, 15.351], [-6.284, 7.644, 15.126], [-1.592, 3.784, 15.143], [-5.595, 3.97, 15.325], [-9.248, 7.614, 15.11], [1.516, 3.624, 15.26], [-5.38, 11.73, 17.234], [-2.746, 11.231, 17.25], [-7.362, 9.92, 17.254], [-4.587, 9.241, 17.342], [-2.158, 8.525, 17.331], [0.345, 8.001, 17.592], [2.782, 7.407, 17.221], [-0.236, 10.443, 17.24], [-1.527, 6.096, 17.67], [0.915, 5.496, 17.354], [-7.88, 12.553, 17.267], [-6.057, 14.492, 17.336], [-6.829, 11.365, 19.484], [-4.275, 10.747, 19.531], [-4.927, 13.267, 19.511], [-6.192, 8.835, 19.505], [-3.664, 8.185, 19.578], [-1.113, 7.58, 19.736], [1.466, 6.894, 19.597], [-1.747, 10.104, 19.471], [0.777, 9.476, 19.694], [-0.445, 4.962, 19.691], [-9.347, 12.003, 19.576], [-7.464, 13.907, 19.516], [-5.355, 11.803, 21.884], [-2.81, 11.167, 21.884], [-7.264, 9.894, 21.884], [-4.719, 9.258, 21.884], [-2.174, 8.622, 21.884], [0.371, 7.985, 21.884], [2.917, 7.349, 21.884], [-0.265, 10.53, 21.884], [-1.538, 6.076, 21.884], [1.008, 5.44, 21.884], [-7.901, 12.439, 21.884], [-5.992, 14.348, 21.884], [-6.84, 11.379, 24.109], [-4.295, 10.743, 24.109], [-4.931, 13.288, 24.109], [-6.204, 8.834, 24.109], [-3.658, 8.197, 24.109], [-1.113, 7.561, 24.109], [1.432, 6.925, 24.109], [-1.75, 10.106, 24.109], [0.796, 9.47, 24.109], [-0.477, 5.016, 24.109], [-9.385, 12.015, 24.109], [-7.476, 13.924, 24.109]]}, "structure_relaxed_by_DFT": {"cell_angstrom": [[3.818, 3.818, 0.0], [-11.453, 7.636, 0.0], [0.0, 0.0, 29.609]], "elements": ["Sr", "Sr", "Sr", "Sr", "Sr", "O", "O", "O", "O", "O", "V", "V", "V", "V", "V", "O", "O", "O", "O", "O", "O", "O", "O", "O", "O", "Sr", "Sr", "Sr", "Sr", "Sr", "O", "O", "O", "O", "O", "V", "V", "V", "V", "V", "O", "O", "O", "O", "O", "O", "O", "O", "O", "O", "Sr", "Sr", "Sr", "Sr", "Sr", "O", "O", "O", "O", "O", "V", "V", "V", "V", "V", "O", "O", "O", "O", "O", "O", "O", "O", "O", "O", "Re", "Re", "Re", "Re", "Re", "Re", "Re", "Re", "Re", "Re", "Re", "Re", "Re", "Re", "Re", "Re", "Re", "Re", "Re", "Re", "Re", "Re", "Re", "Re", "Re", "Re", "Re", "Re", "Re", "Re", "Re", "Re", "Re", "Re", "Re", "Re", "Re", "Re", "Re", "Re", "Re", "Re", "Re", "Re", "Re", "Re", "Re", "Re"], "positions_angstrom": [[-7.636, 7.636, 5.658], [-3.818, 3.818, 5.658], [-3.818, 7.636, 5.658], [0.0, 0.0, 5.658], [0.0, 3.818, 5.658], [-5.726, 9.545, 5.5], [-1.909, 5.727, 5.5], [-5.726, 5.727, 5.5], [1.909, 1.909, 5.5], [-1.909, 1.909, 5.5], [-5.726, 9.545, 7.398], [-1.908, 5.727, 7.398], [-5.726, 5.727, 7.398], [-9.544, 9.545, 7.398], [-1.908, 1.909, 7.398], [-7.636, 9.545, 7.411], [-3.818, 5.727, 7.411], [-7.636, 5.727, 7.411], [0.0, 1.909, 7.411], [0.0, 5.727, 7.411], [-5.726, 7.636, 7.411], [-1.908, 3.818, 7.411], [-5.726, 3.818, 7.411], [-9.544, 7.636, 7.411], [1.909, 3.818, 7.411], [-7.636, 7.636, 9.326], [-3.818, 3.818, 9.326], [-3.818, 7.636, 9.326], [0.0, 0.0, 9.326], [0.0, 3.818, 9.326], [-5.727, 9.545, 9.326], [-1.909, 5.727, 9.326], [-5.727, 5.727, 9.326], [1.909, 1.909, 9.326], [-1.909, 1.909, 9.326], [-5.732, 9.534, 11.209], [-1.901, 5.736, 11.229], [-5.718, 5.732, 11.227], [1.902, 1.906, 11.213], [-1.906, 1.914, 11.22], [-7.64, 9.527, 11.232], [-3.807, 5.733, 11.271], [-7.642, 5.734, 11.229], [-0.001, 1.916, 11.228], [0.009, 5.735, 11.241], [-5.72, 7.638, 11.225], [-1.906, 3.826, 11.272], [-5.716, 3.827, 11.248], [-9.562, 7.63, 11.235], [1.918, 3.81, 11.227], [-7.672, 7.638, 13.073], [-3.781, 3.845, 13.188], [-3.799, 7.694, 13.119], [-11.436, 7.602, 13.076], [0.045, 3.837, 13.123], [-5.754, 9.527, 13.205], [-1.843, 5.782, 13.232], [-5.77, 5.762, 13.154], [1.891, 1.887, 13.2], [-1.89, 1.851, 13.155], [-5.782, 9.573, 15.148], [-1.852, 5.84, 15.139], [-5.743, 5.897, 15.078], [-9.49, 9.5, 15.136], [-1.76, 1.854, 15.065], [-7.67, 9.852, 15.167], [-3.827, 6.051, 15.108], [-7.824, 5.371, 15.232], [-0.025, 1.38, 15.168], [0.119, 5.847, 15.188], [-6.28, 7.624, 15.151], [-1.597, 3.806, 15.089], [-5.619, 3.948, 15.141], [-9.262, 7.61, 15.158], [1.536, 3.633, 15.239], [-5.446, 11.638, 17.272], [-2.805, 11.084, 17.374], [-7.418, 9.816, 17.289], [-4.638, 9.089, 17.458], [-2.22, 8.367, 17.08], [0.226, 7.837, 17.718], [2.669, 7.331, 17.042], [-0.287, 10.296, 17.105], [-1.666, 5.914, 17.733], [0.791, 5.402, 17.119], [-8.002, 12.453, 17.425], [-6.182, 14.41, 17.498], [-6.902, 11.238, 19.527], [-4.356, 10.602, 19.563], [-4.999, 13.149, 19.524], [-6.258, 8.692, 19.555], [-3.712, 8.021, 19.592], [-1.206, 7.425, 19.754], [1.386, 6.751, 19.649], [-1.824, 9.951, 19.497], [0.698, 9.332, 19.73], [-0.513, 4.83, 19.707], [-9.438, 11.891, 19.614], [-7.553, 13.788, 19.591], [-5.439, 11.67, 21.944], [-2.893, 11.034, 21.944], [-7.348, 9.762, 21.944], [-4.802, 9.125, 21.944], [-2.257, 8.489, 21.944], [0.288, 7.853, 21.944], [2.833, 7.216, 21.944], [-0.348, 10.398, 21.944], [-1.621, 5.944, 21.944], [0.924, 5.307, 21.944], [-7.984, 12.307, 21.944], [-6.075, 14.216, 21.944], [-6.923, 11.246, 24.17], [-4.378, 10.61, 24.17], [-5.014, 13.155, 24.17], [-6.287, 8.701, 24.17], [-3.742, 8.065, 24.17], [-1.196, 7.428, 24.17], [1.349, 6.792, 24.17], [-1.833, 9.974, 24.17], [0.712, 9.337, 24.17], [-0.56, 4.883, 24.17], [-9.468, 11.883, 24.17], [-7.56, 13.792, 24.17]]}, "notes_on_the_results": {"known_limit": "The work to part is the strained film's, while the metal's surface energy is the unstrained one. The contact angle, the cap on the work of adhesion and any interface energy therefore mix the two, and may be biased where the strain changes the film's area by over 5%, as it does in this cell. The size of that bias wasn't calculated. There is no Hubbard U, and no spin unless the metal is a magnet, so the oxide's metal ions at the cut face may be poorly described. "}, "run_times": ["search of a film's placings with PET-MAD (123 atoms): 123 s on 16 vCPUs (AMD EPYC).", "r²SCAN+rVV10 relaxation of a slab, 5 runs (48 to 123 atoms): 81 to 1,654 s each on 16 vCPUs (AMD EPYC, Intel Xeon)."]}